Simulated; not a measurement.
{"formula": "Na3Li3MnI8", "space_group": "R-3m", "property": "altermagnetism and spin splitting", "method": {"name": "r²SCAN+U+rVV10 (U = 1.7 eV on Mn)", "program": "dft", "known_error": "Its classing of a given order agreed with a second analysis for all 137 antiferromagnets in our tests, so it is as sure as the calculated order and structure."}, "notes": ["These values belong to the calculated collinear order, which may well not be the real one, and another order would have others.", "The values leave out spin–orbit coupling.", "The remaining notes are on the crystal's structure and ground state.", "In our tests on five chlorides and bromides, the gap in r²SCAN with a U was up to 1.5 eV too narrow.", "r²SCAN+U+rVV10 can choose the wrong magnetic order, or give one to a crystal that really has none."], "structure": {"cell": {"a": 8.604, "c": 21.715}, "sites": [["Na", "9d", 0.5, 0, 0.5], ["Li", "9e", 0.5, 0, 0], ["Mn", "3a", 0, 0, 0], ["I", "6c", 0, 0, 0.2558], ["I", "18h", 0.164, 0.836, 0.0761]], "relaxed_in": "r²SCAN+U+rVV10 (U = 1.7 eV on Mn)", "starting_structure": "a calculated one from the Alexandria database"}, "values": {"is_altermagnet": false, "largest_spin_moment_within_a_sphere_μB": 4.65}, "ground_state": {"method": "r²SCAN+U+rVV10", "program": "dft", "energy_above_hull_meV_per_atom": 9, "magnetic_order": "antiferromagnetic"}, "notes_on_the_results": {"notes": ["In the calculated order, spins are opposed in 2/3 of the Mn–Mn pairs at 8.60 Å and in 2/3 at 8.78 Å. The real crystal's pattern can be another.", "It isn't an altermagnet, since a translation takes one spin's atoms to the other's, which makes the two spins' bands the same at every k-point. None of the orders that were searched is one.", "The remaining notes are on the crystal's structure and ground state.", "The spins lie 8.6 Å or more apart and hardly couple, so they would be paramagnetic at all but the lowest temperatures."]}}